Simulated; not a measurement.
{"step": "Ru(acac)2(CO)2* → Ru(CH3C(O)CHC(CH2)O)(acac)(CO)2* + H*", "covered_by": "NH*, 10 in the cell, or 5.9 a nm²", "abbreviations": {"acac": "acetylacetonate, C5H7O2"}, "face": "Ru(10-15)", "about": "Part of a network of reactions for the thermal atomic layer deposition of Ru on itself. The slab was cut from the crystal at rev-vdW-DF2's lattice (a = 2.711, c = 4.276 Å), and is 7.2 Å thick, with its lowest 50% of atoms held. It has narrow (0001) terraces, between steps of both close-packed sorts. In rev-vdW-DF2's tests of this slab with Cl, CO and an adatom, a finer k-mesh than the energies' moved an energy of adsorption by up to 0.01 eV (0.6%), a wider cell (where the site was the same) by 0.01 eV (0.6%), and more held layers by 0.13 eV (7.0%), where the percentages are of those energies' mean size.", "method": "Plane-wave PAW DFT in our DFT code. rev-vdW-DF2 made the structures and vibrations, from starts that learned potentials proposed, and r²SCAN+rVV10, optB88-vdW and RPBE are single points on those structures. optB88-vdW is close kin to rev-vdW-DF2, so their agreement shows little. RPBE has no dispersion, so it binds large fragments too weakly, to the slab and to each other. A star marks what is adsorbed. Energies are electronic, with no zero-point energy unless they say so. PET-MAD ran with D3 dispersion. The slab is Ru100, with its lowest 50 atoms held, in a cell of 1.69 nm² by 27.5 Å, with a dipole correction. Its k-mesh is 2×2 shifted for structures and 2×2 shifted for energies, which are extrapolated from a Gaussian smearing of 0.2 eV. Each energy had a search for lower electronic states. rev-vdW-DF2's also tested for a magnet, and the other methods have spin only where it found one. In a bond or a structure the slab's atoms are marked (s) and the layer's (l), and z is from the slab's highest atom under the layer alone. Atoms count as bonded within 1.22 times the sum of their covalent radii plus 0.1 Å, and hollows of different stacking aren't told apart. Wavenumbers are with the slab held still, so by the reduced mass the stretch of a bond to one of its atoms is too low, by up to about half where that atom is much the lighter. The layer is held still too, so the stretch of a heavy atom's bond to one of its light atoms can be several times too low. The layer's copies are spectators, and whatever the equation names is added to them. Every structure has that same count, which stay whole on the slab but are arranged anew, and its energy is taken against the layer alone, as its own search arranged it, which needn't be the lowest way. What is added can squeeze the spectators into the rest of a small cell, which can cost more than on a wide face at this coverage. Only a metal atom that is added, bare or in a complex, may bond to spectators, and not if one of its ligands is their like. Any other bond to one counts as another species, and so as another step. Whether such a layer would form, or last at a process's temperature, isn't tested here. Each reactant and product is at its lowest found, in a cell of its own with the whole layer. But Ru(acac)2(CO)2* was sought by landing the free molecule, so a lower form may lie behind a barrier. A path may pass through such a form, and the values still count from the given one.", "the_layer_alone_in_rev-vdW-DF2": {"copies_by_their_bonds": {"N to 3 Ru": 8, "N to 4 Ru": 2}}, "search": "The learned potential PET-MAD began 18 scans and 40 guesses with the bonds half made, tried tops in 112 further arrangements of the spectators, and refined the lowest. A further search put DFT's top on the clean face among the spectators. DFT tried only the lowest few paths, and a lower one may exist. Moves between sites, of the spectators too, are taken to be faster than the step.", "known_errors": ["Against 15 barriers of small molecules on Ru, Rh, Ir and NiAl, derived from measurements (three are those of functionals that match molecular beams, one of them RPBE), the mean absolute error was 0.41 eV (46% of the mean size) in rev-vdW-DF2, 0.50 (55%) in r²SCAN+rVV10, 0.35 (39%) in optB88-vdW and 0.16 (18%) in RPBE. On average rev-vdW-DF2 put the 7 from the gas 0.56 eV (77%) too low, the 5 splittings on the surface 0.29 eV (31%) too low and the 3 recombinations 0.28 eV (22%) too high. In rev-vdW-DF2, 29 differences between them of over 0.2 eV (0.87 on average) were 58% off, and 86% had the right sign. So rev-vdW-DF2 missed our pass mark (0.2 eV and 25%, with differences under 50% off and 85% right in sign). RPBE met it. Trends between faces are barely tested. No measured case had a halogen, a precursor or a large ligand, or was on Mo or a silicide.", "In all 26 whole reactions that were checked against tabulated enthalpies (of metal halides, carbonyls and RuO₄), all four methods put the way from the gaseous precursor to the film too far uphill, by a mean 1.6 to 1.9 eV a molecule (47% to 57% of the mean size). Their spread doesn't show this error, and how it's shared among the steps is unknown.", "That check is of clean faces. Among spectators only two values were checked, water's binding among O on Ru and CO's barrier to burning among O on Rh (with 0.44 of a layer, against the measured 0.5), and the mean absolute error was 0.18 eV (20% of the mean size) in rev-vdW-DF2, 0.33 (37%) in r²SCAN+rVV10, 0.18 (21%) in optB88-vdW and 0.27 (30%) in RPBE. These are too few for a pass.", "A lower arrangement may exist. A fragment that is no step's reactant has seldom had such a start.", "Of 161 random states and tops on covered faces, a search twice as long from another seed found one lower by over 0.1 eV for 29 (18%), by 1.12 eV at most, and only a higher one for 25. It found one for 1 of the 2 that had none.", "In 14 random cases with no spin in the narrower cells, VASP's r²SCAN+rVV10 gave the saddles' heights over their two ends within 0.008 eV of this program's on average (1.0% of their mean size), and 0.04 eV at worst."], "outcome": "The top is a saddle that was converged on DFT's forces, with a negative curvature along its mode. DFT relaxations from its two sides gave the structures before and after it. Those could stop at 0.05 eV/Å, so either may be a shelf and no true minimum.", "top_above_the_reactants_eV": {"covered": {"rev-vdW-DF2": 0.76, "r²SCAN+rVV10": 0.77, "optB88-vdW": 0.87, "RPBE": 1.09, "range": "0.33 eV, 38% of their mean size (0.11 eV without RPBE)"}, "clean": {"rev-vdW-DF2": 0.51, "r²SCAN+rVV10": 0.34, "optB88-vdW": 0.56, "RPBE": 1.11}}, "top_above_the_free_molecule_eV": {"covered": {"rev-vdW-DF2": -1.48, "r²SCAN+rVV10": -2.04, "optB88-vdW": -1.5, "RPBE": 1.55, "range": "3.59 eV, 219% of their mean size (0.56 eV without RPBE)", "signs": "differ, but only by RPBE's"}, "clean": {"rev-vdW-DF2": -3.11, "r²SCAN+rVV10": -3.93, "optB88-vdW": -2.97, "RPBE": 0.76}}, "rise_of_the_top_from_the_clean_face_eV": {"rev-vdW-DF2": 1.63, "r²SCAN+rVV10": 1.89, "optB88-vdW": 1.47, "RPBE": 0.79, "range": "1.10 eV, 76% of their mean size (0.42 eV without RPBE)", "signs": "agree"}, "entrance": "PET-MAD pressed the molecule through the layer onto the slab and lifted it off in several ways, and DFT relaxed only the highest point of the lowest one or two, with the height of its centre held and springs that keep its bonds from stretching far, which can raise it. A point whose layer then moved by over 0.8 Å is passed over, so the easiest way in may be lower. It lay 2.8 Å from the slab, and at -0.38 eV against the free molecule in rev-vdW-DF2. So no clear barrier over the gas was seen, but the potential may hide one further in.", "rates": {"about": "By transition-state theory, at kT/h over the highest in free energy of the top and the two sides, with no tunnelling, diffusion or count of equivalent paths. Where two fragments meet, a constant is per site, and is to be multiplied by both coverages. The adsorbate's atoms vibrate harmonically on a rigid slab, with imaginary modes and those under 50 cm⁻¹ raised to that, which understates the entropy of what is loosely bound. They leave out the layer's own vibrations and the entropy of its arrangements. The products apart have no energy here, so no rise to them is counted.", "°C": [200, 300, 400], "forward": {"rev-vdW-DF2_zero_point_change_to_the_top_eV": -0.17, "rev-vdW-DF2_prefactor_over_the_top_at_300_°C_per_s": "2.7e+12", "log10_rate_constant_per_s": {"rev-vdW-DF2": [6.1, 7.2, 8.1], "r²SCAN+rVV10": [5.9, 7.1, 7.9], "optB88-vdW": [4.9, 6.2, 7.2], "RPBE": [2.6, 4.4, 5.6], "range": [3.5, 2.8, 2.5], "range_without_RPBE": [1.2, 1.0, 0.9]}}, "from_the_gas": {"about": "Of an ideal gas that is trapped at every collision, and then either leaves or takes this step, on 15 sites a nm². It assumes a free way to where the path begins, which may be a ready hole in the layer, so the real chance may be orders of magnitude lower.", "collisions_per_site_and_s_at_10_Pa": [4300.0, 3900.0, 3600.0], "log10_chance_per_collision_if_the_way_in_is_free": {"rev-vdW-DF2": [0.0, 0.0, 0.0], "r²SCAN+rVV10": [0.0, 0.0, 0.0], "optB88-vdW": [0.0, 0.0, 0.0], "RPBE": [-23.3, -20.6, -18.7], "range": [23.3, 20.6, 18.7], "range_without_RPBE": [0.0, 0.0, 0.0]}}}, "in_rev-vdW-DF2": {"apart": {"Ru(acac)2(CO)2*": "Ru to 1 Ru; C to 1 Ru (×2); O to 1 Ru (×2)"}, "along_the_path": {"before": {"eV_against_the_top_on_the_structures_mesh": -0.75, "parting_C25–H26_Å": 1.11, "bonded": "Ru to 1 Ru; C to 1 Ru (×2); O to 1 Ru (×2)"}, "top": {"eV_against_the_top_on_the_structures_mesh": 0.0, "parting_C25–H26_Å": 1.53, "bonded": "Ru to 1 Ru; C to 1 Ru (×3); H to 1 Ru; O to 1 Ru (×3)"}, "after": {"eV_against_the_top_on_the_structures_mesh": -0.56, "parting_C25–H26_Å": 2.46, "bonded": "Ru to 1 Ru; C to 1 Ru (×3); H to 3 Ru; O to 1 Ru (×3)"}}, "at_the_top": {"bonds_to_the_slab_Å": {"Ru1–Ru(s)": [2.69], "C25–Ru(s)": [2.38], "H26–Ru(s)": [1.7], "O29–Ru(s)": [2.28], "C30–Ru(s)": [2.11], "O31–Ru(s)": [2.34], "C32–Ru(s)": [1.98], "O33–Ru(s)": [2.18]}, "own_bonds_Å": {"C2–C6": 1.51, "Ru1–O7": 2.04, "C6–O7": 1.28, "C6–C8": 1.41, "C8–C10": 1.41, "C10–C11": 1.51, "Ru1–O15": 2.1, "C10–O15": 1.28, "C16–C20": 1.51, "Ru1–O21": 2.11, "C20–O21": 1.27, "C20–C22": 1.42, "C22–C24": 1.4, "C24–C25": 1.48, "Ru1–O29": 2.1, "C24–O29": 1.31, "Ru1–C30": 1.95, "C30–O31": 1.23, "Ru1–C32": 1.97, "C32–O33": 1.23}, "bader_charge_e": -1.27, "bader_charges_e": {"Ru1": 1.26, "C2": 0.01, "C6": 0.75, "O7": -1.07, "C8": -0.07, "C10": 0.78, "C11": 0.01, "O15": -1.1, "C16": 0.02, "C20": 0.79, "O21": -1.1, "C22": -0.06, "C24": 0.67, "C25": -0.15, "O29": -1.09, "C30": 0.54, "O31": -1.11, "C32": 0.56, "O33": -1.13}, "work_function_eV": {"the_layer_alone": 3.76, "with_it": 3.69}, "wavenumbers_cm-1": "986i 28 39 43 48 63 67 81 100 112 120 137 143 157 164 165 170 190 202 213 233 239 247 248 255 285 297 309 334 382 402 419 426 430 437 441 469 493 507 539 553 595 600 630 644 647 676 720 764 765 801 919 921 930 939 1002 1005 1006 1008 1011 1014 1032 1072 1171 1187 1240 1249 1337 1339 1343 1357 1392 1402 1416 1416 1423 1424 1430 1450 1477 1486 1505 1517 1533 1546 1670 2890 2933 2934 2955 3005 3006 3012 3033 3045 3046 3046 3091 3098", "to_the_nearest_spectators_Å": ["H5–H(l) 2.38", "C24–N(l) 2.73", "O33–N(l) 3.07"], "structure_Å": "Ru1 0.00 0.00 2.48; C2 1.97 -3.37 4.29; H3 2.89 -2.82 4.54; H4 1.69 -4.02 5.13; H5 2.17 -4.00 3.41; C6 0.87 -2.40 3.94; O7 1.28 -1.36 3.30; C8 -0.45 -2.71 4.31; H9 -0.60 -3.66 4.81; C10 -1.59 -1.89 4.15; C11 -2.93 -2.40 4.61; H12 -3.51 -2.69 3.72; H13 -3.48 -1.59 5.12; H14 -2.85 -3.27 5.27; O15 -1.60 -0.73 3.64; C16 0.03 2.85 5.83; H17 1.06 3.23 5.76; H18 0.02 2.08 6.61; H19 -0.64 3.67 6.11; C20 -0.35 2.22 4.51; O21 0.33 1.20 4.19; C22 -1.39 2.81 3.75; H23 -1.87 3.69 4.19; C24 -1.90 2.40 2.51; C25 -2.94 3.20 1.82; H26 -2.92 3.16 0.29; H27 -3.83 2.59 1.61; H28 -3.25 4.10 2.37; O29 -1.50 1.34 1.86; C30 1.47 0.80 1.47; O31 2.41 1.59 1.49; C32 -0.62 -1.26 1.11; O33 -1.63 -1.98 1.03; Ru(s) 0.84 -0.55 -0.01; Ru(s) -1.62 4.25 0.15; Ru(s) -0.43 1.90 -0.08; Ru(s) 2.16 1.65 -0.83; Ru(s) -2.33 -2.29 -1.00; H(l) 3.96 -3.31 2.00; N(l) 0.08 3.52 1.00; N(l) -1.94 -5.02 0.74"}}, "notes": ["The two faces' tops are bound in unlike ways, so their difference includes a change of path.", "In RPBE the reactant lies above the free molecule at this structure, so barriers and rates from that state mean little there."], "doubts": ["Some of these results are doubtful; see the notes after them."], "notes_on_the_results": {"doubts": ["In rev-vdW-DF2 1 of 5 starts of Ru(acac)2(CO)2* on the clean face didn't stay as they were. The lowest of those became Ru(acac)2(CO)* + CO*, 0.40 eV below the given state, which may be short-lived."]}, "run_times": ["a search for a fragment's layers with the learned potential PET-MAD (170 atoms): 4,888 s on 16 vCPUs (AMD EPYC).", "anneals by molecular dynamics, and relaxations with a learned potential, and not DFT (120 atoms): 128 s on one shared H100.", "relaxations with a learned potential, and not DFT (120 atoms): 1 s on one shared H100.", "rev-vdW-DF2 relaxation of a slab in our DFT code, 5 runs (120 atoms): 181 to 548 s each on 16 vCPUs (AMD EPYC, Intel Xeon).", "rev-vdW-DF2 single point on a slab in our DFT code, with a search for lower electronic states, 4 runs (120 to 153 atoms): 82 to 1,813 s each on 16 vCPUs (AMD EPYC).", "a search for a fragment's poses with the learned potential PET-MAD (133 atoms): 3,093 s on 16 vCPUs (AMD EPYC).", "a search for a step's saddles with the learned potential PET-MAD, 3 runs (133 to 153 atoms): 1,446 to 4,206 s each on 16 vCPUs (AMD EPYC, Intel Xeon).", "a search for a fragment's poses among spectators with the learned potential PET-MAD (153 atoms): 2,351 s on 16 vCPUs (Intel Xeon).", "rev-vdW-DF2 search for a saddle and its ends in our DFT code, with the learned potential PET-MAD choosing the steps, 3 runs (153 atoms): 1,736 to 2,710 s each on 16 vCPUs (AMD EPYC, Intel Xeon).", "r²SCAN+rVV10 single point on a slab in our DFT code, with a search for lower electronic states, 2 runs (120 to 153 atoms): 334 to 699 s each on 16 vCPUs (AMD EPYC, Intel Xeon).", "optB88-vdW single point on a slab in our DFT code, with a search for lower electronic states, 2 runs (120 to 153 atoms): 61 to 154 s each on 16 vCPUs (AMD EPYC).", "RPBE single point on a slab in our DFT code, with a search for lower electronic states, 2 runs (120 to 153 atoms): 66 to 97 s each on 16 vCPUs (AMD EPYC).", "rev-vdW-DF2 force constants of an adsorbate by finite differences in our DFT code, 6 runs (153 atoms): 1,218 to 4,107 s each on 16 vCPUs (AMD EPYC, Intel Xeon)."]}